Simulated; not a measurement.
{"material": "amorphous Si₃₇Al₃₃La₃₀ oxide", "nominal_atomic_percent": {"Al": 12.29, "La": 11.17, "O": 62.76, "Si": 13.78}, "how_its_cells_were_made": "The learned potential PET-MAD-S 1.6 cooled 6 melts of about 102 atoms (starting temperature 4200 to 4400 K) at 92 to 97 K/ps, with its pressure corrected to DFT's, to 45% of their starting temperature, and then to 300 K in a few ps. VASP, in r²SCAN+rVV10 without spin, then relaxed each glass's atoms and volume at 0 K. Springs kept the hot anions from pairing. So fast a quench leaves more disorder than a real glass has, and the composition may really crystallise or unmix.", "cell": "Number 1 of 6. One cell's values scatter about the glass's.", "atoms_in_the_cell": {"Al": 13, "La": 11, "O": 64, "Si": 14}, "structure": {"method": "A learned potential's quench, last relaxed in r²SCAN+rVV10 by our DFT code.", "cubic_cell_side_angstrom": 11.083, "positions_angstrom": {"Al": [[7.51, 7.27, 3.5], [6.82, 10.82, 7.14], [5.95, 9.57, 5.01], [2.01, 3.59, 1.96], [0.78, 7.21, 11.04], [8.27, 10.41, 3.82], [10.34, 6.05, 5.12], [7.92, 1.6, 9.58], [1.92, 10.43, 11.01], [4.74, 7.08, 4.69], [1.92, 0.56, 2.93], [8.68, 0.14, 0.67], [2.43, 2.75, 7.52]], "La": [[5.26, 1.36, 1.93], [0.43, 2.68, 10.08], [5.66, 5.79, 1.22], [9.84, 5.48, 1.94], [10.67, 10.3, 8.84], [5.67, 4.51, 8.3], [9.38, 2.59, 7.03], [5.37, 3.95, 4.47], [0.96, 2.81, 4.9], [8.04, 8.07, 10.58], [10.94, 9.12, 2.21]], "O": [[5.5, 3.7, 2.22], [2.26, 6.89, 5.95], [9.67, 1.57, 9.19], [0.38, 6.68, 3.89], [4.38, 8.31, 8.14], [9.7, 7.9, 8.81], [9.62, 4.18, 10.92], [10.97, 6.67, 6.91], [2.96, 1.51, 6.41], [2.66, 2.17, 2.74], [4.15, 8.28, 1.69], [0.3, 3.42, 1.44], [8.92, 6.63, 4.32], [7.63, 1.01, 3.33], [9.16, 3.05, 2.69], [4.82, 1.64, 4.41], [0.53, 6.2, 9.57], [3.23, 5.95, 8.2], [0.69, 2.78, 7.65], [1.42, 6.49, 1.48], [9.97, 10.03, 4.33], [8.77, 10.13, 2.03], [5.17, 10.97, 6.35], [2.58, 4.17, 6.36], [1.25, 0.49, 9.88], [2.54, 3.87, 0.33], [9.02, 10.15, 10.42], [0.56, 9.04, 6.02], [3.63, 10.02, 10.85], [0.21, 1.48, 3.06], [1.78, 8.19, 8.15], [7.7, 3.38, 9.16], [10.48, 4.37, 5.43], [7.43, 1.06, 7.99], [5.83, 8.07, 5.99], [4.91, 4.41, 10.44], [3.2, 7.46, 10.38], [7.46, 5.64, 10.46], [4.25, 1.87, 0.03], [7.54, 3.35, 4.83], [10.0, 1.32, 0.77], [4.43, 8.83, 4.25], [7.45, 10.49, 5.52], [0.95, 8.95, 10.81], [7.33, 1.1, 0.07], [5.21, 2.71, 6.74], [6.05, 6.34, 3.78], [9.58, 1.77, 4.95], [9.37, 5.21, 8.51], [7.07, 8.99, 3.67], [3.52, 10.69, 2.77], [10.18, 7.32, 0.65], [1.35, 11.06, 4.56], [6.46, 6.63, 8.13], [1.31, 10.78, 1.53], [5.7, 8.09, 10.83], [3.46, 6.38, 3.59], [10.69, 0.24, 6.68], [6.82, 9.32, 8.08], [4.58, 5.78, 6.0], [3.19, 3.11, 9.01], [1.74, 4.69, 3.28], [2.01, 8.38, 3.16], [7.77, 6.76, 1.82]], "Si": [[4.54, 1.39, 5.99], [10.42, 2.23, 1.99], [3.09, 5.65, 6.59], [3.16, 7.5, 8.76], [10.4, 6.5, 8.54], [8.4, 2.29, 3.99], [8.53, 4.62, 9.86], [1.14, 7.78, 6.71], [0.06, 10.5, 5.37], [1.87, 6.44, 3.11], [5.93, 8.04, 7.63], [3.76, 3.27, 10.54], [3.46, 9.08, 2.95], [4.22, 8.58, 0.08]]}}, "density": {"method": "The volume that VASP's r²SCAN+rVV10 gave after the learned potential's quench.", "known_error": "It was 4% from the measured density (root mean square) in 45 oxide glasses and dense films.", "g_per_cm3": 4.02}, "thermal_conductivity": {"method": "Calculated by the harmonic theory of Allen and Feldman, in r²SCAN+rVV10 without spin, by our plane-wave PAW DFT code. That relaxed the cell's atoms again at its volume, to 0.003 eV/Å, and found its force constants by perturbation theory, at 500 eV and Γ. They were interpolated to 4×4×4 wavevectors, with the long-ranged forces of the Born charges. A mode's diffusivity sums its couplings to the others by the heat flux, and we gave that sum's delta function a Gaussian's standard deviation of 1.3 meV, which is four spacings of the lower half of the modes. The modes have Bose–Einstein statistics, and the structure is frozen at every temperature. Anharmonicity, the long free paths of sound waves, any electrons' heat and a film's interfaces are left out.", "known_error": "It usually reads low, and it failed its check on films. For about 55 bulk oxide glasses at room temperature, it gave a median 0.8 of the measured value, and 0.65 to 1.1 for eight in ten. About a quarter of those were measured as diffusivities, which we multiplied by our own heat capacities. For 19 oxide and nitride films the median was 0.8 too, but that range was 0.5 to 1.6, and it predicted the changes between one laboratory's films no better than assuming none. In–Zn and In–Ga–Zn oxides read 0.45 to 0.75, and no oxide of Hf or Zr could be checked. Other temperatures are nearly unchecked, and the cold values can be much lower still, as Si₃N₄'s was at 100 K.", "at_300_k_w_per_m_k": 0.767, "along_x_y_and_z_at_300_k_w_per_m_k": [0.738, 0.727, 0.837], "by_temperature_w_per_m_k": {"100 K": 0.376, "150 K": 0.528, "200 K": 0.636, "250 K": 0.712, "300 K": 0.767, "400 K": 0.839, "500 K": 0.882, "600 K": 0.908}}, "dielectric_response": {"method": "Perturbation theory in r²SCAN+rVV10 by our DFT code, on a shifted 2×2×2 mesh, with the ions' part from the harmonic modes at Γ. One soft mode can dominate that part in a cell.", "known_error": "These weren't themselves checked against measurements. In 356 oxide cells both constants were a median 2% above those of a method in VASP, whose static constant erred by about 25% against measured oxides. That one was 1.6 to 1.8 times too high for five of nine films with much La or Zr, and only 0.4 to 0.6 of the four highest measured constants, those of Nb₂O₅, SrTa₂O₆, LaLuO₃ and a bismuth borate.", "electronic_dielectric_constant": 3.05, "static_dielectric_constant": 12.7, "mean_born_charges_e": {"Al": 2.74, "La": 3.93, "O": -1.94, "Si": 3.25}}, "run_times": ["r²SCAN+rVV10 relaxation, perturbation theory with a field and Allen–Feldman sums in our DFT code (102 atoms): 528 s on 16 vCPUs (AMD EPYC)."]}